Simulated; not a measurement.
{"formula": "DyCu3Mn4O12", "space_group": "Im-3", "property": "band gap", "method": {"name": "HSE06, without phonons or spin–orbit coupling", "program": "our DFT code", "known_error": "In our tests HSE06 and r²SCAN disagreed on which magnets are half-metals, as on Co₂MnSi and Co₂FeSi, and we have no test of one spin's gap against measurement."}, "notes": ["HSE06 exaggerates a metal's splitting of the spins, and can make a half-metal of one that really has no such gap, or no moments.", "The calculation keeps the crystal's symmetry, so it could miss a gap that needs orbitals or charges to order, or atoms to pair.", "The remaining notes are on the crystal's structure and ground state.", "Dy is calculated as trivalent, with its 4f electrons held in the core, so their moment and levels are left out. Its PAW file is pslibrary's, regenerated with an added f projector that was set by agreement with VASP.", "r²SCAN binds monovalent Cu in oxides too weakly against divalent Cu and the metal, by about 0.1 eV for each Cu atom in our test against measurement. So it makes Cu₂O unstable against CuO and Cu, though the real one is stable.", "r²SCAN+U can choose the wrong magnetic order, or give one to a crystal that really has none."], "caution": "The crystal's structure or ground state is in some doubt; see the notes after the results.", "structure": {"cell": {"a": 7.252}, "sites": [["Dy", "2a", 0, 0, 0], ["Cu", "6b", 0, 0.5, 0.5], ["Mn", "8c", 0.25, 0.25, 0.25], ["O", "24g", 0, 0.177, 0.2977]], "relaxed_in": "r²SCAN+U (U = 1.7 eV on Mn)", "starting_structure": "a calculated one from the Materials Project"}, "values": {"band_gap_eV": 0.0, "gap_of_one_spin_eV": 3.35, "sizes_of_the_largest_moments_within_atomic_spheres_μB": {"Mn": 2.9, "Cu": 0.72}}, "ground_state": {"method": "r²SCAN+U", "program": "our DFT code", "energy_above_hull_meV_per_atom": 9, "band_gap_eV": 0.0, "magnetic_order_without_4f_moments": "ferrimagnetic"}, "notes_on_the_results": {"notes": ["It is a half-metal in HSE06: the minority spin has a gap of 3.35 eV, with the Fermi level about 1.7 eV above the gap's lower edge.", "In r²SCAN+U it is a half-metal too.", "The remaining notes are on the crystal's structure and ground state.", "The crystal comes out as a metal with its U, which suits insulators: a U favours moments, and an order of charges or orbitals that would open a gap can be missed."]}, "run_times": {"this_property": ["Our DFT code, HSE06 single point with band energies, 2 runs (20 atoms, 5×5×5 k-mesh, bands at 4 k-points, spin-polarised): 5.8 to 6.0 min each on 16 vCPUs (AMD EPYC).", "Our DFT code, PBEsol+U single point, 6 runs (20 atoms, 3×3×3 k-mesh, spin-polarised): 10 to 17 s each on 4 vCPUs, summing to 87 s.", "Our DFT code, PBEsol+U search for the lowest filling of the orbitals (20 atoms, 3×3×3 k-mesh, spin-polarised, light settings): 7 s on 4 vCPUs (AMD EPYC).", "Together these used 3.3 vCPU-hours."]}}